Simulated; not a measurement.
{"formula": "MgMnSn4", "space_group": "I4/mcm", "property": "Mössbauer parameters", "of": {"nucleus": "119Sn"}, "method": {"name": "r²SCAN", "program": "our DFT code", "known_error": "In our tests its isomer shifts missed 27 measured ones by 0.12 mm/s on average, and its splittings were typically a quarter off, and too large for tin(II)."}, "notes": ["The parameters are for atoms at rest. Velocities are for the γ ray of 23.87 keV. The splitting has the sign of eQVzz, for the excited level's tabulated quadrupole moment Q of −132 mb (Stone, IAEA, INDC(NDS)-0833, 2021).", "The hyperfine field rests on the calculated magnetic order, leaves out its orbital and dipolar parts, and isn't given as a value. At Sb in Pd₂MnSb it was 15% too large (Phys. Rev. C 13, OSTI 7362589).", "The isomer shift is against CaSnO₃ or SnO₂, from the density at the nucleus by a straight line that is fitted to the measured shifts of 27 sites. How well it ranks similar crystals hasn't been tested.", "Spin–orbit coupling is left out, which can move the gradients at and beside Sn. In our tests it moved some heavy elements' by next to nothing, and Bi's in Bi₂Se₃ by over half.", "The gradients are those of the magnetic state, whose order, uneven filling of the orbitals or slight distortion can give a site a gradient or an asymmetry that the structure's symmetry forbids.", "The remaining notes are on the crystal's structure and ground state.", "r²SCAN puts grey tin, the reference for Sn, about 0.1 eV per atom too far below white tin, the metal (against the real difference in Mehl et al., arXiv:2010.07168). So a metal's formation energy can be about 0.1 eV too high for each Sn atom, as our fit to measured intermetallics also finds, with a wide scatter. That changes its energy above the hull only where elemental Sn is a competing phase.", "r²SCAN can give a metal moments that are too large, or that the real one lacks, and can choose the wrong order."], "structure": {"cell": {"a": 6.87, "c": 11.763}, "sites": [["Mg", "4c", 0, 0, 0], ["Mn", "4a", 0, 0, 0.25], ["Sn", "16l", 0.1572, 0.6572, 0.1386]], "relaxed_in": "r²SCAN", "starting_structure": "a calculated one from the Alexandria database"}, "values": {"sites": {"Sn": {"isomer_shift_mm_per_s": 2.41, "quadrupole_splitting_mm_per_s": 0.93, "Vzz_1e21_V_per_m2": -10.8, "asymmetry": 0.51, "Vzz_axis": "at right angles to c", "contact_hyperfine_field_T": null}}}, "ground_state": {"method": "r²SCAN", "program": "our DFT code", "energy_above_hull_meV_per_atom": 90, "magnetic_order": "antiferromagnetic"}, "repeats": [{"of": "a Mössbauer calculation", "report": ["Where the record gives no value, any figure that this repeat has for it isn't a value either.", "Mössbauer parameters of ¹¹⁹Sn, by VASP in r²SCAN, for the crystal at rest. Every atom is held where it was in our DFT code's calculation of the quadrupole splitting.", "Sn: quadrupole splitting +0.90 mm/s, from Vzz = −10.5 at right angles to c and η = 0.49.", "Vzz is in 10²¹ V/m², and the splitting is for Q = −132 mb.", "Spin–orbit coupling is left out, which can move the gradients at and beside Sn.", "By ABINIT in r²SCAN, with every atom held where it was in our DFT code's calculation, the isomer shift of ¹¹⁹Sn is +2.42 mm/s at Sn. ABINIT freezes the core electrons, so it has a straight-line calibration of its own, which misses 27 measured sites by 0.12 mm/s on average.", "ABINIT's shift is for our DFT code's structure, and comes from a line of its own, fitted to nearly the same measured crystals. The number of sites follows from the structure, which the repeat holds, so it isn't checked."]}], "notes_on_the_results": {"notes": ["At Sn the calculation gives a contact hyperfine field of zero.", "By Löwdin's projections, Sn's valence shell holds 1.64 s and 2.78 p electrons, of which the p orbital along the axis of Vzz holds 1.08 electrons, and the two across it 0.85 each on average. These counts move charge from anions to cations, so they compare only between sites with like neighbours, and to about 0.03 electron. In our tests such counts followed large changes of a gradient, but not always those of about 10%. In a few test crystals an s electron was worth about +3.6 mm/s of shift, and a p electron −0.4."]}, "run_times": {"this_property": ["Our DFT code, r²SCAN single point with electric field gradients, 2 runs (12 atoms, spin-polarised): 31 s (7×7×7 k-mesh) and 49 s (800 k-points) on 16 vCPUs (AMD EPYC).", "Our DFT code, r²SCAN single point (12 atoms, 7×7×7 k-mesh, spin-polarised): 28 s on 16 vCPUs (AMD EPYC).", "Together these used 29 vCPU-minutes."]}}